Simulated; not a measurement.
{"formula": "C3H14N2O11S2U", "space_group": "P-1", "property": "orbital make-up of the electronic states", "method": {"name": "r²SCAN+rVV10, with Löwdin's projections of the states", "program": "our DFT code", "known_error": "In our tests on 61 crystals, our DFT code and VASP agreed within 0.05 eV on a centre and 1 point on a share nine times in ten, but another choice of orbitals often changes a share by 10 to 60% of itself, and typically moves a centre by 0.1 eV, or by 0.3 for an early metal's d and 0.7 for a metal's p."}, "notes": ["Our DFT code projects the states on free atoms' orbitals, made orthogonal by Löwdin's method, and our own script averages over energy, so counts and shares are approximate.", "A shell's centre is the mean energy of the middle 80% of its filled states, over all its element's atoms, and its marks are the means around their 10% and 90% points. Its count includes its share of the bonds, so a formally empty shell has one too.", "What a shell has below the lowest energy that is counted, as in the 2s bands of N, O and F, is left out, so its count can be short.", "Energies are from the valence-band top, and states are counted down to −12 eV. A shell may have gaps between its marks, so its centre is a mean and needn't be a level. Weight in a distant band can pull a mark far out, and the centre too.", "In reality the 5f states of U are much changed by spin–orbit coupling and by correlation, which are left out, so their figures are only a rough guide.", "The shares of the highest filled and the lowest empty state are means over any states that are degenerate with them. Those within 0.3 eV can differ, since a flatter band nearby can outweigh that state.", "The rest of the states lies in shells that aren't named, such as most elements' outer s, or in no orbital, as between the atoms. Most metals' empty p shells aren't projected on, so their neighbours' counts and shares take in part of that weight.", "The d shell of U is wide enough to take in part of the neighbours' states, so its weight in the filled states can be too high.", "The remaining notes are on the crystal's structure and ground state.", "Where empty 5f levels set the gap, that in r²SCAN+rVV10 can be far narrower than a hybrid functional's, and we haven't tested it against measurement.", "With spin–orbit coupling a gap in r²SCAN+rVV10 is usually too narrow, so it needn't be nearer the real one than the gap without."], "structure": {"cell": {"a": 7.299, "b": 7.277, "c": 11.662, "alpha": 92.9, "beta": 106.6, "gamma": 93.25}, "sites": [["N", "2i", 0.0993, 0.2165, 0.4087], ["N", "2i", 0.1106, 0.6986, 0.9171], ["H", "2i", 0.0225, 0.4361, 0.6535], ["H", "2i", 0.0241, 0.8029, 0.5651], ["H", "2i", 0.0141, 0.0582, 0.2451], ["H", "2i", -0.0187, 0.6722, 0.9354], ["H", "2i", 0.1241, 0.5676, 0.2493], ["H", "2i", 0.1172, 0.3754, 0.8006], ["H", "2i", 0.158, 0.8351, 0.9465], ["H", "2i", 0.1716, 0.3404, 0.4469], ["H", "2i", 0.1809, 0.1103, 0.4447], ["H", "2i", 0.208, 0.6138, 0.9647], ["H", "2i", 0.1995, 0.2338, 0.259], ["H", "2i", 0.223, 0.7042, 0.7719], ["H", "2i", 0.4334, 0.507, 0.6664], ["H", "2i", 0.4428, 0.4663, 0.1928], ["U", "2i", 0.4898, 0.122, 0.7534], ["C", "2i", 0.0207, 0.4667, 0.7456], ["C", "2i", 0.0626, 0.2011, 0.2761], ["C", "2i", 0.0836, 0.6671, 0.7849], ["O", "2i", 0.1868, 0.0734, 0.9576], ["O", "2i", 0.1947, 0.8655, 0.4743], ["O", "2i", 0.2364, 0.0922, 0.6943], ["O", "2i", 0.2575, 0.8425, 0.1863], ["O", "2i", 0.2763, 0.3716, 0.0654], ["O", "2i", 0.3161, 0.5689, 0.5247], ["O", "2i", 0.4595, 0.2629, 0.9359], ["O", "2i", 0.4863, 0.125, 0.1203], ["O", "2i", 0.4888, 0.7851, 0.4329], ["O", "2i", 0.4662, 0.452, 0.7443], ["O", "2i", 0.4896, 0.8423, 0.6361], ["S", "2i", 0.3466, 0.2048, 0.0181], ["S", "2i", 0.3669, 0.7647, 0.5152]], "relaxed_in": "r²SCAN+rVV10", "starting_structure": "a measured one from the Crystallography Open Database"}, "values": {"filled_shells": {"N 2p": {"electrons_per_atom": 4.0, "centre_eV": -6.79, "lower_mark_eV": -8.8, "upper_mark_eV": -3.8}, "H 1s": {"electrons_per_atom": 0.6, "centre_eV": -5.68, "lower_mark_eV": -9.8, "upper_mark_eV": -2.2}, "U 6d": {"electrons_per_atom": 1.7, "centre_eV": -3.57, "lower_mark_eV": -7.3, "upper_mark_eV": -1.9}, "U 5f": {"electrons_per_atom": 2.6, "centre_eV": -1.62, "lower_mark_eV": -4.1, "upper_mark_eV": -0.4}, "C 2p": {"electrons_per_atom": 3.0, "centre_eV": -4.15, "lower_mark_eV": -8.5, "upper_mark_eV": -1.9}, "O 2p": {"electrons_per_atom": 4.8, "centre_eV": -2.63, "lower_mark_eV": -6.6, "upper_mark_eV": -0.3}, "S 3p": {"electrons_per_atom": 1.2, "centre_eV": -5.88, "lower_mark_eV": -6.9, "upper_mark_eV": -3.6}}, "shares_within_0.3_eV_of_the_valence_band_top_percent": {"O 2p": 92, "U 5f": 4, "N 2p": 1, "C 2p": 1, "the rest": 2}, "shares_within_0.3_eV_of_the_conduction_band_bottom_percent": {"U 5f": 94, "O 2p": 4, "U 6d": 1, "the rest": 1}, "shares_of_the_highest_filled_state_percent": {"O 2p": 91, "U 5f": 6, "the rest": 3}, "shares_of_the_lowest_empty_state_percent": {"U 5f": 98, "O 2p": 2, "the rest": 1}}, "ground_state": {"method": "r²SCAN+rVV10", "program": "our DFT code", "energy_above_hull_meV_per_atom": 71, "magnetic_order": "none"}, "run_times": {"this_property": ["Our DFT code, r²SCAN+rVV10 single point with density of states (66 atoms, 48 k-points, 320-point k-mesh for the density of states): 3.6 min on 16 vCPUs (AMD EPYC)."]}}